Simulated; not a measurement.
{"formula": "Na4Al3Si3O12Cl", "space_group": "P-43n", "property": "Pockels effect", "method": {"name": "r²SCAN perturbation theory for χ⁽²⁾, the Raman tensors, the Born charges and the vibrations at Γ, in a clamped cell at 0 K and at low optical frequency", "program": "The DFT code, with our own scripts for combining those by Veithen, Gonze and Ghosez's formula", "known_error": "In our tests on ten bulk crystals with gaps over 1.5 eV in r²SCAN, a main entry was typically 16% from the measured one and 0.6 to 1.3 times it, but three or four times off against films of AlN and GaN, and other entries were rougher."}, "notes": ["r is in Voigt's notation, with x, y and z along a, b and c. Symmetry gives the entries that aren't listed, and all change sign in the inverted crystal.", "Each largest value is over all polarisations of the light and directions of the field. The field's sense, which isn't given, is the one that makes r positive, and its parts' signs follow that.", "A field E changes the refractive index n by −n³rE/2.", "A direction in square brackets is a lattice vector's.", "The remaining notes are on the crystal's structure and ground state.", "The gap in r²SCAN is typically 20 to 30% too narrow, by our tests."], "caution": "The crystal's structure or ground state is in some doubt; see the notes after the results.", "structure": {"cell": {"a": 8.867}, "sites": [["Na", "8e", 0.1771, 0.1771, 0.1771], ["Al", "6c", 0.25, 0.5, 0], ["Si", "6d", 0.25, 0, 0.5], ["O", "24i", 0.0641, 0.3612, 0.649], ["Cl", "2a", 0, 0, 0]], "relaxed_in": "r²SCAN", "starting_structure": "a measured one from the Crystallography Open Database"}, "values": {"largest_r_pm_per_V": 0.13, "largest_n3r_pm_per_V": 0.41, "largest_n3r_over_the_permittivity_along_the_field_pm_per_V": 0.09, "of_the_largest_r": {"light_polarised": "along [111]", "field": "along [111]", "electrons_part_pm_per_V": 0.28, "ions_part_pm_per_V": -0.16, "clamped_permittivity_along_the_field": 4.8, "vibrations_that_give_most": [{"frequency_cm-1": 96, "part_pm_per_V": -0.11, "kinetic_energy": "43% on O, 27% on Cl and 23% on Na"}, {"frequency_cm-1": 970, "part_pm_per_V": -0.08, "kinetic_energy": "70% on O and 27% on Si"}, {"frequency_cm-1": 297, "part_pm_per_V": 0.08, "kinetic_energy": "86% on O"}]}, "r_pm_per_V": {"r41": -0.11}, "electrons_parts_pm_per_V": {"r41": -0.25}, "ions_parts_pm_per_V": {"r41": 0.14}, "refractive_index": 1.485}, "measured": ["Measured: refractive index 1.48 (sodalite, at 589 nm, mean index).", "Measured: refractive index 1.48 (sodalite, at 589 nm, mineral).", "Measured: refractive index 1.48 (sodalite, at 589 nm)."], "ground_state": {"method": "r²SCAN", "program": "dft", "energy_above_hull_meV_per_atom": 0, "magnetic_order": "none"}, "notes_on_the_results": {"notes": ["The electrons' response keeps r²SCAN's own gap, which is about 5.4 eV on its k-mesh, though a mesh can miss the band edges. The cell is clamped, as above its acoustic resonances, so the part that a piezoelectric strain adds is left out.", "The product n³r is largest for about the same light and field as r.", "The ratio of n³r to the clamped permittivity along the field is largest for about the same light and field as r.", "The remaining notes are on the crystal's structure and ground state.", "Learned potentials relaxed some other structures of this formula and put them higher, and DFT didn't calculate them, so one may still be lower."]}, "run_times": {"this_property": ["r²SCAN DFPT Raman tensors and χ⁽²⁾ with their ground state (46 atoms, 2×2×2 k-mesh, 3×3×3 k-mesh for the density and further k-points of its own for the field's response): 1.8 min on 16 vCPUs (Intel Xeon).", "r²SCAN DFPT Γ-point phonons, permittivity and Born charges with their ground state (46 atoms, 3×3×3 k-mesh, further k-points of its own for the field's response): 93 s on 16 vCPUs (AMD EPYC).", "Together these used 54 vCPU-minutes."]}}